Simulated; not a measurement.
{"series": "Responses to fields and strains: Hf0.5Zr0.5O2 with 2n La on cation sites and n anion vacancies, in a cell of 32 formula units, as a (001) film at -2% strain", "what_changes": "the number n", "about": "These values are gathered from the members' own records, and the series may have further members that aren't given here. A pair of members is compared in the methods that have both. The methods disagree on it if two put it in opposite orders, each by more than any stated margin, and it's otherwise too close to tell if one is within that margin. Signs are counted likewise. A percentage is null where the mean size is within the margin. Agreement between methods doesn't show that they're right.", "quantities": [{"quantity": "the polar phase's static permittivity normal to the film", "methods_and_checks": ["DFT, for one domain at 0 K, from structures that the learned potential PET-MAD proposed. Each functional has its own relaxations. Against measurements, the static permittivity of stress-free cells in r²SCAN+rVV10 had errors of −31 to +145% (8 values) in HfO2 and its alloys and −11 to +27% (6 values) in ZrO2 and its alloys."], "members": [{"member": "n = 0 (Hf16Zr16O64)", "r²SCAN+rVV10": 22.9, "r²SCAN": 23.4, "PBEsol": 23.7, "LDA": 22.4}, {"member": "n = 1 (Hf15Zr15La2O63)", "r²SCAN+rVV10": 32.9, "r²SCAN": 27.7, "PBEsol": 27.1, "LDA": 26.0}, {"member": "n = 2 (Hf14Zr14La4O62)", "note": "No value in r²SCAN+rVV10. It distorted past our own limits for counting it as that phase, or changed its variant."}], "agreement": {"margin": 0.3, "all methods": {"on_each_member's_sign": {"agree": 2, "disagree": 0}, "on_each_pair's_order": {"agree": 1, "disagree": 0}}, "r²SCAN against r²SCAN+rVV10": {"on_each_member's_sign": {"agree": 2, "disagree": 0}, "on_each_pair's_order": {"agree": 1, "disagree": 0}, "mean_difference": -2.35, "mean_absolute_difference_as_percent_of_the_mean_size": 10.2, "mean_absolute_difference_in_changes_between_members_as_percent_of_their_mean_size": 57.0}, "PBEsol against r²SCAN+rVV10": {"on_each_member's_sign": {"agree": 2, "disagree": 0}, "on_each_pair's_order": {"agree": 1, "disagree": 0}, "mean_difference": -2.5, "mean_absolute_difference_as_percent_of_the_mean_size": 11.8, "mean_absolute_difference_in_changes_between_members_as_percent_of_their_mean_size": 66.0}, "LDA against r²SCAN+rVV10": {"on_each_member's_sign": {"agree": 2, "disagree": 0}, "on_each_pair's_order": {"agree": 1, "disagree": 0}, "mean_difference": -3.7, "mean_absolute_difference_as_percent_of_the_mean_size": 13.3, "mean_absolute_difference_in_changes_between_members_as_percent_of_their_mean_size": 64.0}}}, {"quantity": "the polar phase's e33, in C/m²", "methods_and_checks": ["DFT, for one domain at 0 K, from structures that the learned potential PET-MAD proposed. Each functional has its own relaxations. Signs are for an axis along the polarisation, as counted from the fluorite structure. This quantity wasn't checked against measurements in HfO2 or ZrO2."], "members": [{"member": "n = 0 (Hf16Zr16O64)", "r²SCAN+rVV10": -0.9, "r²SCAN": -0.71, "PBEsol": -0.82, "LDA": -1.05}, {"member": "n = 1 (Hf15Zr15La2O63)", "r²SCAN+rVV10": 0.0, "r²SCAN": -0.63, "PBEsol": -0.92, "LDA": -1.23}, {"member": "n = 2 (Hf14Zr14La4O62)", "note": "No value in r²SCAN+rVV10. It distorted past our own limits for counting it as that phase, or changed its variant."}], "agreement": {"margin": 0.015, "all methods": {"on_each_member's_sign": {"agree": 1, "disagree": 0, "too_close_to_tell": 1}, "on_each_pair's_order": {"agree": 0, "disagree": 1}}, "r²SCAN against r²SCAN+rVV10": {"on_each_member's_sign": {"agree": 1, "disagree": 0, "too_close_to_tell": 1}, "on_each_pair's_order": {"agree": 1, "disagree": 0}, "mean_difference": -0.22, "mean_absolute_difference_as_percent_of_the_mean_size": 91.1, "mean_absolute_difference_in_changes_between_members_as_percent_of_their_mean_size": 91.1}, "PBEsol against r²SCAN+rVV10": {"on_each_member's_sign": {"agree": 1, "disagree": 0, "too_close_to_tell": 1}, "on_each_pair's_order": {"agree": 0, "disagree": 1}, "mean_difference": -0.42, "mean_absolute_difference_as_percent_of_the_mean_size": 111.1, "mean_absolute_difference_in_changes_between_members_as_percent_of_their_mean_size": 111.1}, "LDA against r²SCAN+rVV10": {"on_each_member's_sign": {"agree": 1, "disagree": 0, "too_close_to_tell": 1}, "on_each_pair's_order": {"agree": 0, "disagree": 1}, "mean_difference": -0.69, "mean_absolute_difference_as_percent_of_the_mean_size": 153.3, "mean_absolute_difference_in_changes_between_members_as_percent_of_their_mean_size": 120.0}}}, {"quantity": "the polar phase's d33 with its plane clamped, in pm/V", "methods_and_checks": ["DFT, for one domain at 0 K, from structures that the learned potential PET-MAD proposed. Each functional has its own relaxations. Signs are for an axis along the polarisation, as counted from the fluorite structure. This quantity wasn't checked against measurements in HfO2 or ZrO2."], "members": [{"member": "n = 0 (Hf16Zr16O64)", "r²SCAN+rVV10": -2.13, "r²SCAN": -1.66, "PBEsol": -2.01, "LDA": -2.47}, {"member": "n = 1 (Hf15Zr15La2O63)", "r²SCAN+rVV10": 0.9, "r²SCAN": -1.74, "PBEsol": -2.58, "LDA": -3.27}, {"member": "n = 2 (Hf14Zr14La4O62)", "note": "No value in r²SCAN+rVV10. It distorted past our own limits for counting it as that phase, or changed its variant."}], "agreement": {"margin": 0.05, "all methods": {"on_each_member's_sign": {"agree": 1, "disagree": 1}, "on_each_pair's_order": {"agree": 0, "disagree": 1}}, "r²SCAN against r²SCAN+rVV10": {"on_each_member's_sign": {"agree": 1, "disagree": 1}, "on_each_pair's_order": {"agree": 0, "disagree": 1}, "mean_difference": -1.08, "mean_absolute_difference_as_percent_of_the_mean_size": 102.6, "mean_absolute_difference_in_changes_between_members_as_percent_of_their_mean_size": 102.6}, "PBEsol against r²SCAN+rVV10": {"on_each_member's_sign": {"agree": 1, "disagree": 1}, "on_each_pair's_order": {"agree": 0, "disagree": 1}, "mean_difference": -1.68, "mean_absolute_difference_as_percent_of_the_mean_size": 118.8, "mean_absolute_difference_in_changes_between_members_as_percent_of_their_mean_size": 118.8}, "LDA against r²SCAN+rVV10": {"on_each_member's_sign": {"agree": 1, "disagree": 1}, "on_each_pair's_order": {"agree": 0, "disagree": 1}, "mean_difference": -2.25, "mean_absolute_difference_as_percent_of_the_mean_size": 148.8, "mean_absolute_difference_in_changes_between_members_as_percent_of_their_mean_size": 126.4}}}, {"quantity": "the tetragonal phase's static permittivity normal to the film, with its fourfold axis along the film's normal", "methods_and_checks": ["DFT, for one domain at 0 K, from structures that the learned potential PET-MAD proposed. Each functional has its own relaxations. Against measurements, the static permittivity of stress-free cells in r²SCAN+rVV10 had errors of −31 to +145% (8 values) in HfO2 and its alloys and −11 to +27% (6 values) in ZrO2 and its alloys."], "members": [{"member": "n = 0 (Hf16Zr16O64)", "r²SCAN+rVV10": 17.3, "r²SCAN": 17.2, "PBEsol": 18.5, "LDA": 18.8}, {"member": "n = 2 (Hf14Zr14La4O62)", "note": "In every method the tetragonal cell has distorted with the cell's own period, and only 43 to 52% of the Hf and Zr that could have eight bonds keep them. That can halve its permittivity.", "r²SCAN+rVV10": 29.0, "r²SCAN": 29.6, "PBEsol": 31.0, "LDA": 29.0}], "agreement": {"margin": 0.3, "all methods": {"on_each_member's_sign": {"agree": 2, "disagree": 0}, "on_each_pair's_order": {"agree": 1, "disagree": 0}}, "r²SCAN against r²SCAN+rVV10": {"on_each_member's_sign": {"agree": 2, "disagree": 0}, "on_each_pair's_order": {"agree": 1, "disagree": 0}, "mean_difference": 0.25, "mean_absolute_difference_as_percent_of_the_mean_size": 1.5, "mean_absolute_difference_in_changes_between_members_as_percent_of_their_mean_size": 6.0}, "PBEsol against r²SCAN+rVV10": {"on_each_member's_sign": {"agree": 2, "disagree": 0}, "on_each_pair's_order": {"agree": 1, "disagree": 0}, "mean_difference": 1.6, "mean_absolute_difference_as_percent_of_the_mean_size": 6.9, "mean_absolute_difference_in_changes_between_members_as_percent_of_their_mean_size": 6.8}, "LDA against r²SCAN+rVV10": {"on_each_member's_sign": {"agree": 2, "disagree": 0}, "on_each_pair's_order": {"agree": 1, "disagree": 0}, "mean_difference": 0.75, "mean_absolute_difference_as_percent_of_the_mean_size": 3.2, "mean_absolute_difference_in_changes_between_members_as_percent_of_their_mean_size": 12.8}}}, {"quantity": "the monoclinic phase's static permittivity normal to the film, with its long axis (when stress-free) along the film's normal and its twofold axis in the film's plane", "methods_and_checks": ["DFT, for one domain at 0 K, from structures that the learned potential PET-MAD proposed. Each functional has its own relaxations. Against measurements, the static permittivity of stress-free cells in r²SCAN+rVV10 had errors of −31 to +145% (8 values) in HfO2 and its alloys and −11 to +27% (6 values) in ZrO2 and its alloys."], "members": [{"member": "n = 0 (Hf16Zr16O64)", "r²SCAN+rVV10": 15.1, "r²SCAN": 15.4, "PBEsol": 15.6, "LDA": 14.9}, {"member": "n = 1 (Hf15Zr15La2O63)", "r²SCAN+rVV10": 16.3, "r²SCAN": 16.5, "PBEsol": 16.7, "LDA": 15.9}, {"member": "n = 2 (Hf14Zr14La4O62)", "r²SCAN+rVV10": 17.6, "r²SCAN": 17.6, "PBEsol": 17.9, "LDA": 17.9}], "agreement": {"margin": 0.2, "all methods": {"on_each_member's_sign": {"agree": 3, "disagree": 0}, "on_each_pair's_order": {"agree": 3, "disagree": 0}}, "r²SCAN against r²SCAN+rVV10": {"on_each_member's_sign": {"agree": 3, "disagree": 0}, "on_each_pair's_order": {"agree": 3, "disagree": 0}, "mean_difference": 0.167, "mean_absolute_difference_as_percent_of_the_mean_size": 1.0, "mean_absolute_difference_in_changes_between_members_as_percent_of_their_mean_size": 12.0}, "PBEsol against r²SCAN+rVV10": {"on_each_member's_sign": {"agree": 3, "disagree": 0}, "on_each_pair's_order": {"agree": 3, "disagree": 0}, "mean_difference": 0.4, "mean_absolute_difference_as_percent_of_the_mean_size": 2.4, "mean_absolute_difference_in_changes_between_members_as_percent_of_their_mean_size": 8.0}, "LDA against r²SCAN+rVV10": {"on_each_member's_sign": {"agree": 3, "disagree": 0}, "on_each_pair's_order": {"agree": 3, "disagree": 0}, "mean_difference": -0.1, "mean_absolute_difference_as_percent_of_the_mean_size": 1.8, "mean_absolute_difference_in_changes_between_members_as_percent_of_their_mean_size": 28.0}}}]}